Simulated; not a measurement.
{"fragment": "MoHCp(CO)3", "formula": "MoC8H6O3", "covered_by": "(Cp)*, 3 in the cell, or 1.7 a nm²", "abbreviations": {"Cp": "cyclopentadienyl, C5H5"}, "face": "Mo(110)", "about": "Part of a network of reactions for the thermal atomic layer deposition of Mo on itself. The slab was cut from the crystal at rev-vdW-DF2's lattice (a = 3.149 Å), and is 6.7 Å thick, with its lowest 50% of atoms held. In rev-vdW-DF2's tests of this slab with Cl, CO and an adatom, a finer k-mesh than the energies' moved an energy of adsorption by up to 0.03 eV (1.5%), a wider cell (where the site was the same) by 0.02 eV (0.8%), and more held layers by 0.02 eV (0.9%), where the percentages are of those energies' mean size. ", "method": "Plane-wave PAW DFT in our DFT code. rev-vdW-DF2 made the structures and vibrations, from starts that learned potentials proposed, and r²SCAN+rVV10, optB88-vdW and RPBE are single points on those structures. optB88-vdW is close kin to rev-vdW-DF2, so their agreement shows little. RPBE has no dispersion, so it binds large fragments too weakly, to the slab and to each other. A star marks what is adsorbed. Energies are electronic, with no zero-point energy unless they say so. PET-MAD ran with D3 dispersion. The slab is Mo100, with its lowest 50 atoms held, in a cell of 1.75 nm² by 25 Å, with a dipole correction. Its k-mesh is 2×2 shifted for structures and 3×3 for energies, which are extrapolated from a Gaussian smearing of 0.2 eV. Each energy had a search for lower electronic states. rev-vdW-DF2's also tested for a magnet, and the other methods have spin only where it found one. In a bond or a structure the slab's atoms are marked (s) and the layer's (l), and z is from the slab's highest atom under the layer alone. Atoms count as bonded within 1.22 times the sum of their covalent radii plus 0.1 Å, and hollows of different stacking aren't told apart. Wavenumbers are with the slab held still, so by the reduced mass the stretch of a bond to one of its atoms is too low, by up to about half where that atom is much the lighter. The layer is held still too, so the stretch of a heavy atom's bond to one of its light atoms can be several times too low. The layer's copies are spectators, and whatever the equation names is added to them. Every structure has that same count, which stay whole on the slab but are arranged anew, and its energy is taken against the layer alone, as its own search arranged it, which needn't be the lowest way. What is added can squeeze the spectators into the rest of a small cell, which can cost more than on a wide face at this coverage. Only a metal atom that is added, bare or in a complex, may bond to spectators, and not if one of its ligands is their like. Any other bond to one counts as another species, and so as another step. Whether such a layer would form, or last at a process's temperature, isn't tested here.", "the_layer_alone_in_rev-vdW-DF2": {"copies_by_their_bonds": {"C to 1 Mo; C to 2 Mo (×4)": 3}}, "known_errors": ["Against 9 binding energies of H, O and small molecules on Ru, Rh and Ir, derived from measurements, the mean absolute error was 0.33 eV (29% of the mean size) in rev-vdW-DF2, 0.49 (43%) in r²SCAN+rVV10, 0.33 (29%) in optB88-vdW and 0.29 (25%) in RPBE. In rev-vdW-DF2, all of them were too strong. RPBE's error is mostly that of NH₃ and two alkanes, which it binds too weakly or not at all. In rev-vdW-DF2, 7 differences between them of over 0.2 eV (0.61 on average) were 25% off, and 100% had the right sign. So rev-vdW-DF2 missed our pass mark (0.2 eV and 25%, with differences under 50% off and 85% right in sign). Trends between faces are barely tested. No measured case had a halogen, a precursor or a large ligand, or was on Mo or a compound.", "In all 26 whole reactions that were checked against tabulated enthalpies (of metal halides, carbonyls and RuO₄), all four methods put the way from the gaseous precursor to the film too far uphill, by a mean 1.6 to 1.9 eV a molecule (47% to 57% of the mean size). Their spread doesn't show this error, and how it's shared among the steps is unknown.", "That check is of clean faces. Among spectators only two values were checked, water's binding among O on Ru and CO's barrier to burning among O on Rh (with 0.44 of a layer, against the measured 0.5), and the mean absolute error was 0.18 eV (20% of the mean size) in rev-vdW-DF2, 0.33 (37%) in r²SCAN+rVV10, 0.18 (21%) in optB88-vdW and 0.27 (30%) in RPBE. These are too few for a pass.", "A lower arrangement may exist. A fragment that is no step's reactant has seldom had such a start.", "Of 161 random states and tops on covered faces, a search twice as long from another seed found one lower by over 0.1 eV for 29 (18%), by 1.12 eV at most, and only a higher one for 25. It found one for 1 of the 2 that had none.", "In 14 random cases with no spin in the narrower cells, VASP's r²SCAN+rVV10 gave the saddles' heights over their two ends within 0.008 eV of this program's on average (1.0% of their mean size), and 0.04 eV at worst."], "search": "The learned potential PET-MAD relaxed 56 starts, and then 32 changes to the lowest. The starts brought the free molecule down onto the layer or into a hole in it, or took its poses from the clean face, so a lower form may lie behind a barrier. Some were set aside, as it broke up (13 starts). Another learned potential relaxed the lowest again. DFT relaxed 5 of the proposed structures. The given state is from one that was taken from the path of a step.", "reaction": "MoHCp(CO)3(g) → MoHCp(CO)3*", "its_energy_eV": {"covered": {"rev-vdW-DF2": -5.63, "r²SCAN+rVV10": -6.19, "optB88-vdW": -5.43, "RPBE": -2.77, "range": "3.42 eV, 68% of their mean size (0.76 eV without RPBE)", "signs": "agree"}}, "entrance": "PET-MAD pressed the molecule through the layer onto the slab and lifted it off in several ways, and DFT relaxed only the highest point of the lowest one or two, with the height of its centre held and springs that keep its bonds from stretching far, which can raise it. A point whose layer then moved by over 0.8 Å is passed over, so the easiest way in may be lower. It lay 4.8 Å from the slab, and at -0.34 eV against the free molecule in rev-vdW-DF2. So no clear barrier over the gas was seen, but the potential may hide one further in.", "in_rev-vdW-DF2": {"bonded": "Mo to 3 Mo; C to 3 Mo (×2); O to 2 Mo (×2); C to 2 Mo; O to 1 Mo; H to 1 Mo", "bonds_to_the_slab_Å": {"Mo1–Mo(s)": [2.84, 2.91, 2.92], "C12–Mo(s)": [2.15, 2.21, 2.4], "O13–Mo(s)": [2.19, 2.26], "C14–Mo(s)": [2.05, 2.28], "O15–Mo(s)": [2.22], "C16–Mo(s)": [2.17, 2.27, 2.27], "O17–Mo(s)": [2.14, 2.38], "H18–Mo(s)": [1.87]}, "own_bonds_Å": {"Mo1–C2": 2.32, "Mo1–C4": 2.36, "C2–C4": 1.43, "Mo1–C6": 2.35, "C4–C6": 1.42, "Mo1–C8": 2.32, "C6–C8": 1.43, "Mo1–C10": 2.31, "C2–C10": 1.43, "C8–C10": 1.43, "Mo1–C12": 2.06, "C12–O13": 1.36, "Mo1–C14": 2.23, "C14–O15": 1.26, "Mo1–C16": 2.06, "C16–O17": 1.36, "Mo1–H18": 1.94}, "bader_charge_e": -2.99, "bader_charges_e": {"Mo1": 1.3, "C2": -0.12, "C4": -0.11, "C6": -0.12, "C8": -0.12, "C10": -0.13, "C12": -0.25, "O13": -1.09, "C14": 0.12, "O15": -1.13, "C16": -0.27, "O17": -1.09}, "work_function_eV": {"the_layer_alone": 3.71, "with_it": 3.59}, "wavenumbers_cm-1": "53 68 71 103 141 150 156 199 238 279 288 303 315 344 352 361 366 378 401 437 460 478 496 562 591 597 692 787 802 818 821 824 845 883 897 992 999 1037 1047 1049 1057 1108 1243 1330 1342 1346 1350 1410 1413 3133 3136 3146 3149 3157", "to_the_nearest_spectators_Å": ["O17–H(l) 2.24", "O13–C(l) 3.07", "O13–H(l) 3.24"], "structure_Å": "Mo1 0.00 0.00 2.32; C2 1.14 0.72 4.22; H3 1.95 1.44 4.13; C4 -0.24 1.02 4.44; H5 -0.67 2.02 4.53; C6 -0.96 -0.20 4.47; H7 -2.04 -0.30 4.58; C8 -0.03 -1.27 4.27; H9 -0.27 -2.33 4.22; C10 1.27 -0.70 4.12; H11 2.19 -1.24 3.94; C12 0.04 -1.83 1.36; O13 0.43 -3.08 1.72; C14 -1.14 1.79 1.66; O15 -2.26 2.20 2.09; C16 1.68 0.67 1.35; O17 3.01 0.69 1.66; H18 -1.85 -0.31 1.85; Mo(s) -1.65 -0.75 0.05; Mo(s) 1.13 -0.77 -0.17; Mo(s) 0.20 1.87 0.11; Mo(s) -0.72 -3.28 -0.12; Mo(s) 2.06 -3.41 0.19; Mo(s) -2.59 1.96 -0.10; Mo(s) 2.94 1.89 -0.11; Mo(s) 3.81 -0.71 -0.08; H(l) 5.11 1.02 2.38; C(l) 2.83 -4.97 1.96; H(l) -1.96 -5.06 2.66"}, "notes": ["So that value says nothing of the layer's effect, and isn't given."], "doubts": ["Some of these results are doubtful; see the notes after them."], "notes_on_the_results": {"doubts": ["In rev-vdW-DF2 1 of 5 starts of MoHCp(CO)3* didn't stay as they were. The lowest of those became MoCp(CO)3* + H*, 1.11 eV below the given state, which may be short-lived.", "On PET-MAD 13 of 56 starts of MoHCp(CO)3* broke up, so it may split where it reaches the slab, as most of those starts put it in a ready hole in the layer. Its state is only the lowest that stayed whole."]}, "run_times": ["a search for a fragment's layers with the learned potential PET-MAD (190 atoms): 2,971 s on 16 vCPUs (AMD EPYC).", "anneals by molecular dynamics, and relaxations with a learned potential, and not DFT (130 atoms): 124 s on one shared H100.", "relaxations with a learned potential, and not DFT, 2 runs (130 to 148 atoms): 2 s each on one shared H100.", "rev-vdW-DF2 relaxation of a slab in our DFT code, 9 runs (130 to 148 atoms): 155 to 1,171 s each on 16 vCPUs (AMD EPYC, Intel Xeon).", "rev-vdW-DF2 single point on a slab in our DFT code, with a search for lower electronic states, 3 runs (130 atoms): 88 to 773 s each on 16 vCPUs (AMD EPYC).", "a search for a fragment's poses with the learned potential PET-MAD (118 atoms): 1,747 s on 16 vCPUs (AMD EPYC).", "a search for a fragment's poses among spectators with the learned potential PET-MAD (148 atoms): 2,162 s on 16 vCPUs (Intel Xeon).", "r²SCAN+rVV10 single point on a slab in our DFT code, with a search for lower electronic states, 4 runs (130 to 148 atoms): 260 to 1,335 s each on 16 vCPUs (AMD EPYC, Intel Xeon).", "optB88-vdW single point on a slab in our DFT code, with a search for lower electronic states, 4 runs (130 to 148 atoms): 120 to 197 s each on 16 vCPUs (AMD EPYC).", "RPBE single point on a slab in our DFT code, with a search for lower electronic states, 4 runs (130 to 148 atoms): 71 to 240 s each on 16 vCPUs (AMD EPYC, Intel Xeon).", "a run of our DFT code that needed more memory, 3 runs (130 to 148 atoms): 225 to 671 s each on 16 vCPUs (AMD EPYC, Intel Xeon).", "rev-vdW-DF2 single point on a slab in our DFT code, with a search for lower electronic states, 3 runs (130 to 148 atoms): 337 to 439 s each on 32 vCPUs (AMD EPYC).", "rev-vdW-DF2 force constants of an adsorbate by finite differences in our DFT code, 3 runs (148 atoms): 1,493 to 2,709 s each on 16 vCPUs (AMD EPYC, Intel Xeon).", "rev-vdW-DF2 relaxation with a molecule's height held in our DFT code, with the learned potential PET-MAD choosing the steps, 2 runs (148 atoms): 422 to 614 s each on 16 vCPUs (AMD EPYC, Intel Xeon)."]}